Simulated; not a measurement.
{"material": "Bi2Nb3S6", "space_group": "P6_3/mcm (193)", "method": "Plane-wave PAW DFT in our DFT code, on a perfect, fully ordered crystal, which may really be disordered, or stable only at another pressure or temperature. The main method, r²SCAN, relaxed it at 0 K within its space group, and searched its primitive cell for a lower electronic or magnetic state. Its Fermi surface is in r²SCAN, PBEsol, LAK (the meta-GGA of Lebeda, Aschebrock and Kümmel), HSE06 and r²SCAN with spin–orbit coupling, all from that structure and any moments, with no further search. Spin–orbit coupling is left out unless it's named. The interpolated bands were cut into sheets at a row of energies, for a thermal mean at 295 K, and Chambers's formula was summed over the electrons' semiclassical orbits on them, without magnetic breakdown. Except in any section on phonons, the scattering isn't calculated. Every state is assumed to have either the same mean free path λ or the same relaxation time, whose size then cancels from the weak-field Hall coefficient. In r²SCAN with spin–orbit coupling the sheets are the program's coarser ones, since the run with the usual ones failed. The Hall tensors for assumed scattering in r²SCAN with spin–orbit coupling, at 295 K, and any bands' parts of them, come instead from further runs, in which our own code summed the weak-field limit of Chambers's formula over the sheets' triangles, with no orbits. Those sheets were cut at the usual accuracy.", "definitions": "The Hall tensor R is that of E = (R B) × J, and is negative for electrons. Its mean is a third of its trace. The Hall density is 1/|eR|, from that mean, and counts the carriers only for a single round pocket. ρλ is the resistivity times an equal path, and its mean is that of the mean conductivity. The Hall mobility is the size of the mean R over the mean resistivity, so in an anisotropic metal it mixes directions. It's left out where the anisotropy is extreme, or puts it above the mobility for every choice of axes. The ballistic conductance is per area of the named plane. x lies along a, y in the plane of a and b, and z at right angles to both.", "tests": "Our tests, as shares of a Hall tensor's largest component (or of 0.5e-10 m³/C, if that is more), for assumed scattering: in the main method, finer meshes and sheets moved about 4,000 metals' tensors at 0 K by a median 0.3%, about one in 100 by over 10%, and the worst by 56%. Our own sum over the triangles stands in for the orbits where the usual sheets failed, where ρλ differs over tenfold between directions, or where the tensors at 0 and 295 K lie very far apart. In PBEsol, VASP with BoltzTraP2 repeated 131 cells of up to 8 atoms within a median 2.5% for equal paths and 5% for equal times, though a tenth were over about 20% off, and the worst 73%. The finer settings moved the mean transverse magnetoresistance at 100 T nm by a median 0.3% of itself and up to 20%, where it's over 0.001%. HSE06's k-mesh is twice as coarse as the others', and neither it nor the phonons' meshes were tested.", "lab_check": "Our Hall coefficients missed their lab check, which was fixed beforehand for equal paths. In 15 nonmagnetic compounds at room temperature, two of them silicides and none an aluminide, the main method's differed from the measured ones by a median 59%, with one sign wrong, and 5 of 14 elements' signs were wrong too. For equal times the compounds' differed by 57%, with no sign wrong. With the phonons' own scattering they differed by 39%, with no sign wrong, in the 14 that gave a value. Most of the measurements are of films or were read off figures, and three doubtful ones were left out. Other studies of three of our worst misses, which we looked for only afterwards, differ from those used by up to tenfold and lie nearer to ours, so these figures may overstate our errors up to twofold.", "doubts": ["Some of these results are doubtful; see the notes after them."], "with_the_phonons'_scattering": "Its phonons weren't calculated, so its stability is unchecked too.", "Hall_coefficient_at_295_K_for_assumed_scattering_1e-10_m3_C": {"r²SCAN": {"equal_mean_free_paths": {"field along a": 9.03, "field along c": 24.6, "mean": 14.2}, "equal_relaxation_times": {"field along a": 10.8, "field along c": 41.6, "mean": 21.1}}, "PBEsol": {"equal_mean_free_paths": {"field along a": 9.22, "field along c": 25.1, "mean": 14.5}, "equal_relaxation_times": {"field along a": 11.2, "field along c": 42.4, "mean": 21.6}}, "LAK": {"equal_mean_free_paths": {"field along a": 8.83, "field along c": 23.9, "mean": 13.8}, "equal_relaxation_times": {"field along a": 10.3, "field along c": 39.4, "mean": 20.0}}, "HSE06": {"equal_mean_free_paths": {"field along a": 9.03, "field along c": 23.3, "mean": 13.8}, "equal_relaxation_times": {"field along a": 10.5, "field along c": 34.9, "mean": 18.6}}, "r²SCAN with spin–orbit coupling": {"equal_mean_free_paths": {"field along a": 10.5, "field along c": 17.7, "mean": 12.9}, "equal_relaxation_times": {"field along a": 12.3, "field along c": 16.3, "mean": 13.7}}}, "its_mean_for_equal_paths": {"sign": "All 5 methods with a value have it positive, though they share that assumption.", "range_across_methods_1e-10_m3_C": 1.6, "as_percent_of_their_mean_size": 12.0}, "from_that_mean": {"r²SCAN": {"sign": "as of holes", "Hall_density_1e22_per_cm3": 0.438, "Hall_density_per_atom": 0.1, "Hall_mobility_for_each_nm_of_path_cm2_V_s": 4.15}, "PBEsol": {"sign": "as of holes", "Hall_density_1e22_per_cm3": 0.43, "Hall_density_per_atom": 0.0983, "Hall_mobility_for_each_nm_of_path_cm2_V_s": 4.19}, "LAK": {"sign": "as of holes", "Hall_density_1e22_per_cm3": 0.451, "Hall_density_per_atom": 0.103, "Hall_mobility_for_each_nm_of_path_cm2_V_s": 4.11}, "HSE06": {"sign": "as of holes", "Hall_density_1e22_per_cm3": 0.452, "Hall_density_per_atom": 0.103, "Hall_mobility_for_each_nm_of_path_cm2_V_s": 4.08}, "r²SCAN with spin–orbit coupling": {"sign": "as of holes", "Hall_density_1e22_per_cm3": 0.485, "Hall_density_per_atom": 0.111, "Hall_mobility_for_each_nm_of_path_cm2_V_s": 3.25}}, "by_band_in_r²SCAN_for_equal_paths": {"about": "The bands near the Fermi level, upwards in energy, but for those with next to no part. Two that a screw axis sticks together on a face of the zone count as one.", "bands": [{"percent_of_the_conductivity": 19.0, "part_of_the_mean_Hall_coefficient_1e-10_m3_C": 4.5}, {"percent_of_the_conductivity": 24.3, "part_of_the_mean_Hall_coefficient_1e-10_m3_C": 1.93}, {"percent_of_the_conductivity": 56.6, "part_of_the_mean_Hall_coefficient_1e-10_m3_C": 7.8}]}, "magnetoresistance": {"about": "The rise of the resistivity in a field, in % and to no finer than 0.001, for equal paths. It depends only on the field times the path. A mean is over fields and currents along x, y and z. These values have no lab check.", "transverse_mean": {"r²SCAN": {"100 T nm": 0.99, "1000 T nm": 25.0}, "PBEsol": {"100 T nm": 1.1, "1000 T nm": 26.0}, "LAK": {"100 T nm": 0.91, "1000 T nm": 24.0}, "HSE06": {"100 T nm": 0.91, "1000 T nm": 25.0}, "r²SCAN with spin–orbit coupling": {"100 T nm": 4.4, "1000 T nm": 86.0}}, "longitudinal_mean": {"r²SCAN": {"100 T nm": 0.14, "1000 T nm": 2.2}, "PBEsol": {"100 T nm": 0.15, "1000 T nm": 2.3}, "LAK": {"100 T nm": 0.13, "1000 T nm": 2.2}, "HSE06": {"100 T nm": 0.11, "1000 T nm": 1.9}, "r²SCAN with spin–orbit coupling": {"100 T nm": 0.17, "1000 T nm": 1.9}}, "in_r²SCAN_at_100_T_nm": {"field along x": {"current along x": 0.17, "current along y": 0.46, "current along z": 1.9}, "field along y": {"current along x": 0.46, "current along y": 0.18, "current along z": 1.9}, "field along z": {"current along x": 0.59, "current along y": 0.59, "current along z": 0.059}}}, "Fermi_surface": {"r²SCAN": {"rho_lambda_1e-16_ohm_m2": {"along a": 29.0, "along c": 54.0, "mean": 34.3}, "mean_speed_1e5_m_s": 4.14, "ballistic_conductance_1e15_S_m2": {"(0001)": 0.13, "(10-10)": 0.232, "(11-20)": 0.234, "(10-11)": 0.235}}, "PBEsol": {"rho_lambda_1e-16_ohm_m2": {"along a": 29.3, "along c": 54.9, "mean": 34.7}, "mean_speed_1e5_m_s": 3.99, "ballistic_conductance_1e15_S_m2": {"(0001)": 0.13, "(10-10)": 0.23, "(11-20)": 0.232, "(10-11)": 0.233}}, "LAK": {"rho_lambda_1e-16_ohm_m2": {"along a": 28.5, "along c": 53.2, "mean": 33.7}, "mean_speed_1e5_m_s": 4.16, "ballistic_conductance_1e15_S_m2": {"(0001)": 0.131, "(10-10)": 0.236, "(11-20)": 0.238, "(10-11)": 0.239}}, "HSE06": {"rho_lambda_1e-16_ohm_m2": {"along a": 28.2, "along c": 56.7, "mean": 33.8}, "mean_speed_1e5_m_s": 4.93, "ballistic_conductance_1e15_S_m2": {"(0001)": 0.125, "(10-10)": 0.239, "(11-20)": 0.24, "(10-11)": 0.24}}, "r²SCAN with spin–orbit coupling": {"rho_lambda_1e-16_ohm_m2": {"along a": 33.8, "along c": 60.1, "mean": 39.6}, "mean_speed_1e5_m_s": 3.39, "ballistic_conductance_1e15_S_m2": {"(0001)": 0.116, "(10-10)": 0.2, "(11-20)": 0.203, "(10-11)": 0.202}}}, "at_0_K": {"Hall_coefficient_1e-10_m3_C": {"r²SCAN": {"equal_mean_free_paths": {"field along a": 8.96, "field along c": 24.4, "mean": 14.1}, "equal_relaxation_times": {"field along a": 10.7, "field along c": 40.7, "mean": 20.7}}}, "largest_change_of_a_component_with_finer_meshes_and_sheets_in_r²SCAN": {"equal_mean_free_paths": {"1e-10_m3_C": 0.17, "percent_of_the_largest_component": 0.7}, "equal_relaxation_times": {"1e-10_m3_C": 0.57, "percent_of_the_largest_component": 1.4}}}, "copper_calculated_likewise": {"Hall_coefficient_at_295_K_1e-10_m3_C": {"with_the_phonons'_scattering": {"r²SCAN": -0.399, "PBEsol": -0.389, "RPBE": -0.477}, "equal_mean_free_paths": {"r²SCAN": -0.357, "PBEsol": -0.358, "LAK": -0.35, "HSE06": -0.375}, "equal_relaxation_times": {"r²SCAN": -0.452, "PBEsol": -0.453, "LAK": -0.444, "HSE06": -0.472}}, "transverse_magnetoresistance_at_100_T_nm_percent": {"r²SCAN": 0.027, "PBEsol": 0.027, "LAK": 0.027, "HSE06": 0.028}}, "structure_in_r²SCAN": {"conventional_cell": {"lengths_A": [5.7788, 5.7788, 17.3952], "angles_deg": [90.0, 90.0, 120.0]}, "primitive_vectors_A": [[5.7788, 0.0, 0.0], [-2.8894, 5.0046, 0.0], [0.0, 0.0, 17.3952]], "fractional_sites": [["Bi", 0.3333, 0.6667, 0.0], ["Bi", 0.6667, 0.3333, 0.5], ["Bi", 0.6667, 0.3333, 0.0], ["Bi", 0.3333, 0.6667, 0.5], ["Nb", 0.326, 0.0, 0.25], ["Nb", 0.0, 0.326, 0.25], ["Nb", 0.674, 0.674, 0.25], ["Nb", 0.674, 0.0, 0.75], ["Nb", 0.0, 0.674, 0.75], ["Nb", 0.326, 0.326, 0.75], ["S", 0.0, 0.0, 0.1585], ["S", 0.0, 0.0, 0.6585], ["S", 0.0, 0.0, 0.3415], ["S", 0.0, 0.0, 0.8415], ["S", 0.3333, 0.6667, 0.1619], ["S", 0.6667, 0.3333, 0.6619], ["S", 0.6667, 0.3333, 0.3381], ["S", 0.3333, 0.6667, 0.8381], ["S", 0.6667, 0.3333, 0.8381], ["S", 0.3333, 0.6667, 0.3381], ["S", 0.3333, 0.6667, 0.6619], ["S", 0.6667, 0.3333, 0.1619]]}, "notes_on_the_results": {"doubts": ["In HSE06 the program warned of a possible lower state, with a gap or unpaired spins, though true metals can get that warning too. None was searched for."]}, "run_times": ["r²SCAN relaxation of the crystal, with a search for lower electronic states, in our DFT code (22 atoms): 171 s on 32 vCPUs (AMD EPYC).", "r²SCAN Fermi sheets at 295 K, with their orbits in a magnetic field, in our DFT code (22 atoms): 116 s on 16 vCPUs (Intel Xeon).", "r²SCAN Fermi sheets at 0 K, with their orbits in a magnetic field, in our DFT code, 2 runs (22 atoms): 34 to 92 s each on 16 vCPUs (Intel Xeon).", "PBEsol Fermi sheets at 295 K, with their orbits in a magnetic field, in our DFT code (22 atoms): 264 s on 16 vCPUs (Intel Xeon).", "LAK Fermi sheets at 295 K, with their orbits in a magnetic field, in our DFT code (22 atoms): 66 s on 16 vCPUs (AMD EPYC).", "HSE06 Fermi sheets at 295 K, with their orbits in a magnetic field, in our DFT code (22 atoms): 91 s on 16 vCPUs (AMD EPYC).", "r²SCAN with spin–orbit coupling Fermi sheets at 295 K, with their orbits in a magnetic field, in our DFT code, in which at least one calculation stopped for want of memory: 372 s on 16 vCPUs (AMD EPYC).", "r²SCAN with spin–orbit coupling Fermi sheets at 295 K, with their orbits in a magnetic field, in our DFT code (22 atoms): 297 s on 16 vCPUs (Intel Xeon).", "r²SCAN with spin–orbit coupling Fermi sheets at 295 K, for the sum over their triangles, in our DFT code, in which at least one calculation stopped for want of memory, 2 runs: 196 to 224 s each on 16 vCPUs (AMD EPYC).", "r²SCAN with spin–orbit coupling Fermi sheets at 295 K, for the sum over their triangles, in our DFT code, in which at least one calculation stopped for want of memory, 2 runs: 470 to 623 s each on 32 vCPUs (Intel Xeon).", "r²SCAN with spin–orbit coupling Fermi sheets at 295 K, for the sum over their triangles, in our DFT code, 2 runs (22 atoms): 690 to 5,204 s each on 32 vCPUs (Intel Xeon)."]}